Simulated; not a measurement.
{"series": "dissociative adsorption, as the face changes (reaction: SiH₄(g) → SiH₃* + H*; crystal: InP; cover of the other sites: none)", "what_changes": "the face", "about": "These values are gathered from the members' own records, and the series may have further members that aren't given here. A pair of members is compared in the methods that have both. The methods disagree on it if two put it in opposite orders, each by more than any stated margin, and it's otherwise too close to tell if one is within that margin. Signs are counted likewise. A percentage is null where the mean size is within the margin. Agreement between methods doesn't show that they're right.", "quantities": [{"quantity": "the barrier from the lowest earlier minimum on the surface to the saddle, in eV", "methods_and_checks": ["Plane-wave PAW DFT on slabs in the DFT code, with no zero-point terms. A learned potential proposed the structures, r²SCAN+rVV10 converged them, and any other method is a single point on those. This sort of step missed our check against measurements. Against 3 measured activation energies of hydrides' and HCl's sticking on Si(001) and Ge(001), with zero-point terms added and the lowest of our mechanisms for each, r²SCAN+rVV10 was off by 0.33 eV on average (98% of their mean size), and too low in each. On the same structures the error was 0.26 eV (77%) in HSE06-D3(BJ), 0.21 eV (62%) in rev-vdW-DF2, 0.19 eV (57%) in RPBE. An apparent activation energy of sticking is only a rough measure of the saddle's energy from the gas. RPBE has no dispersion term, so can put a state that dispersion binds, as it does a large adsorbed molecule, far too high. The methods' agreement is therefore also counted without it."], "members": [{"member": "(001)-2×4 with mixed dimers, at the two atoms of one dimer (bare In and bare P)", "r²SCAN+rVV10": 0.76, "HSE06-D3(BJ)": 0.72, "rev-vdW-DF2": 0.8, "RPBE": 0.86, "ωB97M-V": 0.95}, {"member": "(111)A-2×2, at two bonded surface atoms (bare In and bare P)", "note": "Its reaction energy is for the product in which SiH₃ goes to the In atom and H to the P atom, and its other values are for a path on which SiH₃ goes to the P atom and H to the In atom.", "r²SCAN+rVV10": 1.01, "HSE06-D3(BJ)": 0.97, "rev-vdW-DF2": 1.05, "RPBE": 1.16, "ωB97M-V": 1.21}], "agreement": {"margin": 0.03, "all methods but RPBE": {"on_each_member's_sign": {"agree": 2, "disagree": 0}, "on_each_pair's_order": {"agree": 1, "disagree": 0}}, "all methods": {"on_each_member's_sign": {"agree": 2, "disagree": 0}, "on_each_pair's_order": {"agree": 1, "disagree": 0}}, "HSE06-D3(BJ) against r²SCAN+rVV10": {"on_each_member's_sign": {"agree": 2, "disagree": 0}, "on_each_pair's_order": {"agree": 1, "disagree": 0}, "mean_difference": -0.04, "mean_absolute_difference_as_percent_of_the_mean_size": 4.5, "mean_absolute_difference_in_changes_between_members_as_percent_of_their_mean_size": 0.0}, "rev-vdW-DF2 against r²SCAN+rVV10": {"on_each_member's_sign": {"agree": 2, "disagree": 0}, "on_each_pair's_order": {"agree": 1, "disagree": 0}, "mean_difference": 0.04, "mean_absolute_difference_as_percent_of_the_mean_size": 4.5, "mean_absolute_difference_in_changes_between_members_as_percent_of_their_mean_size": 0.0}, "ωB97M-V against r²SCAN+rVV10": {"on_each_member's_sign": {"agree": 2, "disagree": 0}, "on_each_pair's_order": {"agree": 1, "disagree": 0}, "mean_difference": 0.195, "mean_absolute_difference_as_percent_of_the_mean_size": 22.0, "mean_absolute_difference_in_changes_between_members_as_percent_of_their_mean_size": 4.0}, "RPBE against r²SCAN+rVV10": {"on_each_member's_sign": {"agree": 2, "disagree": 0}, "on_each_pair's_order": {"agree": 1, "disagree": 0}, "mean_difference": 0.125, "mean_absolute_difference_as_percent_of_the_mean_size": 14.1, "mean_absolute_difference_in_changes_between_members_as_percent_of_their_mean_size": 20.0}}}, {"quantity": "the largest rise on the whole way from the reactants to the products, any desorption included, in eV", "methods_and_checks": ["Plane-wave PAW DFT on slabs in the DFT code, with no zero-point terms. A learned potential proposed the structures, r²SCAN+rVV10 converged them, and any other method is a single point on those. This sort of step missed our check against measurements. Against 3 measured activation energies of hydrides' and HCl's sticking on Si(001) and Ge(001), with zero-point terms added and the lowest of our mechanisms for each, r²SCAN+rVV10 was off by 0.33 eV on average (98% of their mean size), and too low in each. On the same structures the error was 0.26 eV (77%) in HSE06-D3(BJ), 0.21 eV (62%) in rev-vdW-DF2, 0.19 eV (57%) in RPBE. An apparent activation energy of sticking is only a rough measure of the saddle's energy from the gas. RPBE has no dispersion term, so can put a state that dispersion binds, as it does a large adsorbed molecule, far too high. The methods' agreement is therefore also counted without it."], "members": [{"member": "(001)-2×4 with mixed dimers, at the two atoms of one dimer (bare In and bare P)", "r²SCAN+rVV10": 0.76, "HSE06-D3(BJ)": 0.72, "rev-vdW-DF2": 0.8, "RPBE": 0.92, "ωB97M-V": 0.95}, {"member": "(111)A-2×2, at two bonded surface atoms (bare In and bare P)", "note": "Its reaction energy is for the product in which SiH₃ goes to the In atom and H to the P atom, and its other values are for a path on which SiH₃ goes to the P atom and H to the In atom.", "r²SCAN+rVV10": 1.01, "HSE06-D3(BJ)": 0.97, "rev-vdW-DF2": 1.05, "RPBE": 1.27, "ωB97M-V": 1.21}], "agreement": {"margin": 0.03, "all methods but RPBE": {"on_each_member's_sign": {"agree": 2, "disagree": 0}, "on_each_pair's_order": {"agree": 1, "disagree": 0}}, "all methods": {"on_each_member's_sign": {"agree": 2, "disagree": 0}, "on_each_pair's_order": {"agree": 1, "disagree": 0}}, "HSE06-D3(BJ) against r²SCAN+rVV10": {"on_each_member's_sign": {"agree": 2, "disagree": 0}, "on_each_pair's_order": {"agree": 1, "disagree": 0}, "mean_difference": -0.04, "mean_absolute_difference_as_percent_of_the_mean_size": 4.5, "mean_absolute_difference_in_changes_between_members_as_percent_of_their_mean_size": 0.0}, "rev-vdW-DF2 against r²SCAN+rVV10": {"on_each_member's_sign": {"agree": 2, "disagree": 0}, "on_each_pair's_order": {"agree": 1, "disagree": 0}, "mean_difference": 0.04, "mean_absolute_difference_as_percent_of_the_mean_size": 4.5, "mean_absolute_difference_in_changes_between_members_as_percent_of_their_mean_size": 0.0}, "ωB97M-V against r²SCAN+rVV10": {"on_each_member's_sign": {"agree": 2, "disagree": 0}, "on_each_pair's_order": {"agree": 1, "disagree": 0}, "mean_difference": 0.195, "mean_absolute_difference_as_percent_of_the_mean_size": 22.0, "mean_absolute_difference_in_changes_between_members_as_percent_of_their_mean_size": 4.0}, "RPBE against r²SCAN+rVV10": {"on_each_member's_sign": {"agree": 2, "disagree": 0}, "on_each_pair's_order": {"agree": 1, "disagree": 0}, "mean_difference": 0.21, "mean_absolute_difference_as_percent_of_the_mean_size": 23.7, "mean_absolute_difference_in_changes_between_members_as_percent_of_their_mean_size": 40.0}}}, {"quantity": "the saddle's energy from the gas, in eV", "methods_and_checks": ["Plane-wave PAW DFT on slabs in the DFT code, with no zero-point terms. A learned potential proposed the structures, r²SCAN+rVV10 converged them, and any other method is a single point on those. This sort of step missed our check against measurements. Against 3 measured activation energies of hydrides' and HCl's sticking on Si(001) and Ge(001), with zero-point terms added and the lowest of our mechanisms for each, r²SCAN+rVV10 was off by 0.33 eV on average (98% of their mean size), and too low in each. On the same structures the error was 0.26 eV (77%) in HSE06-D3(BJ), 0.21 eV (62%) in rev-vdW-DF2, 0.19 eV (57%) in RPBE. An apparent activation energy of sticking is only a rough measure of the saddle's energy from the gas. RPBE has no dispersion term, so can put a state that dispersion binds, as it does a large adsorbed molecule, far too high. The methods' agreement is therefore also counted without it."], "members": [{"member": "(001)-2×4 with mixed dimers, at the two atoms of one dimer (bare In and bare P)", "r²SCAN+rVV10": 0.54, "HSE06-D3(BJ)": 0.46, "rev-vdW-DF2": 0.65, "RPBE": 0.92, "ωB97M-V": 0.72}, {"member": "(111)A-2×2, at two bonded surface atoms (bare In and bare P)", "note": "Its reaction energy is for the product in which SiH₃ goes to the In atom and H to the P atom, and its other values are for a path on which SiH₃ goes to the P atom and H to the In atom.", "r²SCAN+rVV10": 0.76, "HSE06-D3(BJ)": 0.65, "rev-vdW-DF2": 0.85, "RPBE": 1.27, "ωB97M-V": 0.93}], "agreement": {"margin": 0.03, "all methods but RPBE": {"on_each_member's_sign": {"agree": 2, "disagree": 0}, "on_each_pair's_order": {"agree": 1, "disagree": 0}}, "all methods": {"on_each_member's_sign": {"agree": 2, "disagree": 0}, "on_each_pair's_order": {"agree": 1, "disagree": 0}}, "HSE06-D3(BJ) against r²SCAN+rVV10": {"on_each_member's_sign": {"agree": 2, "disagree": 0}, "on_each_pair's_order": {"agree": 1, "disagree": 0}, "mean_difference": -0.095, "mean_absolute_difference_as_percent_of_the_mean_size": 14.6, "mean_absolute_difference_in_changes_between_members_as_percent_of_their_mean_size": 13.6}, "rev-vdW-DF2 against r²SCAN+rVV10": {"on_each_member's_sign": {"agree": 2, "disagree": 0}, "on_each_pair's_order": {"agree": 1, "disagree": 0}, "mean_difference": 0.1, "mean_absolute_difference_as_percent_of_the_mean_size": 15.4, "mean_absolute_difference_in_changes_between_members_as_percent_of_their_mean_size": 9.1}, "ωB97M-V against r²SCAN+rVV10": {"on_each_member's_sign": {"agree": 2, "disagree": 0}, "on_each_pair's_order": {"agree": 1, "disagree": 0}, "mean_difference": 0.175, "mean_absolute_difference_as_percent_of_the_mean_size": 26.9, "mean_absolute_difference_in_changes_between_members_as_percent_of_their_mean_size": 4.5}, "RPBE against r²SCAN+rVV10": {"on_each_member's_sign": {"agree": 2, "disagree": 0}, "on_each_pair's_order": {"agree": 1, "disagree": 0}, "mean_difference": 0.445, "mean_absolute_difference_as_percent_of_the_mean_size": 68.5, "mean_absolute_difference_in_changes_between_members_as_percent_of_their_mean_size": 59.1}}}, {"quantity": "the adsorption energy, in eV", "methods_and_checks": ["Plane-wave PAW DFT on slabs in the DFT code, with no zero-point terms. A learned potential proposed the structures, r²SCAN+rVV10 converged them, and any other method is a single point on those. This sort of step missed our check against measurements. Against 3 measured activation energies of hydrides' and HCl's sticking on Si(001) and Ge(001), with zero-point terms added and the lowest of our mechanisms for each, r²SCAN+rVV10 was off by 0.33 eV on average (98% of their mean size), and too low in each. On the same structures the error was 0.26 eV (77%) in HSE06-D3(BJ), 0.21 eV (62%) in rev-vdW-DF2, 0.19 eV (57%) in RPBE. An apparent activation energy of sticking is only a rough measure of the saddle's energy from the gas. RPBE has no dispersion term, so can put a state that dispersion binds, as it does a large adsorbed molecule, far too high. The methods' agreement is therefore also counted without it."], "members": [{"member": "(001)-2×4 with mixed dimers, at the two atoms of one dimer (bare In and bare P)", "r²SCAN+rVV10": -0.22, "HSE06-D3(BJ)": -0.26, "rev-vdW-DF2": -0.16, "RPBE": 0.06, "ωB97M-V": -0.23}, {"member": "(111)A-2×2, at two bonded surface atoms (bare In and bare P)", "note": "Its reaction energy is for the product in which SiH₃ goes to the In atom and H to the P atom, and its other values are for a path on which SiH₃ goes to the P atom and H to the In atom.", "r²SCAN+rVV10": -0.24, "HSE06-D3(BJ)": -0.32, "rev-vdW-DF2": -0.2, "RPBE": 0.11, "ωB97M-V": -0.28}], "agreement": {"margin": 0.03, "all methods but RPBE": {"on_each_member's_sign": {"agree": 2, "disagree": 0}, "on_each_pair's_order": {"agree": 0, "disagree": 0, "too_close_to_tell": 1}}, "all methods": {"on_each_member's_sign": {"agree": 0, "disagree": 2}, "on_each_pair's_order": {"agree": 0, "disagree": 1}}, "HSE06-D3(BJ) against r²SCAN+rVV10": {"on_each_member's_sign": {"agree": 2, "disagree": 0}, "on_each_pair's_order": {"agree": 0, "disagree": 0, "too_close_to_tell": 1}, "mean_difference": -0.06, "mean_absolute_difference_as_percent_of_the_mean_size": 26.1, "mean_absolute_difference_in_changes_between_members_as_percent_of_their_mean_size": null}, "rev-vdW-DF2 against r²SCAN+rVV10": {"on_each_member's_sign": {"agree": 2, "disagree": 0}, "on_each_pair's_order": {"agree": 0, "disagree": 0, "too_close_to_tell": 1}, "mean_difference": 0.05, "mean_absolute_difference_as_percent_of_the_mean_size": 21.7, "mean_absolute_difference_in_changes_between_members_as_percent_of_their_mean_size": null}, "ωB97M-V against r²SCAN+rVV10": {"on_each_member's_sign": {"agree": 2, "disagree": 0}, "on_each_pair's_order": {"agree": 0, "disagree": 0, "too_close_to_tell": 1}, "mean_difference": -0.025, "mean_absolute_difference_as_percent_of_the_mean_size": 10.9, "mean_absolute_difference_in_changes_between_members_as_percent_of_their_mean_size": null}, "RPBE against r²SCAN+rVV10": {"on_each_member's_sign": {"agree": 0, "disagree": 2}, "on_each_pair's_order": {"agree": 0, "disagree": 0, "too_close_to_tell": 1}, "mean_difference": 0.315, "mean_absolute_difference_as_percent_of_the_mean_size": 137.0, "mean_absolute_difference_in_changes_between_members_as_percent_of_their_mean_size": null}}}, {"quantity": "the reaction energy, in eV", "methods_and_checks": ["Plane-wave PAW DFT on slabs in the DFT code, with no zero-point terms. A learned potential proposed the structures, r²SCAN+rVV10 converged them, and any other method is a single point on those. This sort of step missed our check against measurements. Against 3 measured activation energies of hydrides' and HCl's sticking on Si(001) and Ge(001), with zero-point terms added and the lowest of our mechanisms for each, r²SCAN+rVV10 was off by 0.33 eV on average (98% of their mean size), and too low in each. On the same structures the error was 0.26 eV (77%) in HSE06-D3(BJ), 0.21 eV (62%) in rev-vdW-DF2, 0.19 eV (57%) in RPBE. An apparent activation energy of sticking is only a rough measure of the saddle's energy from the gas. RPBE has no dispersion term, so can put a state that dispersion binds, as it does a large adsorbed molecule, far too high. The methods' agreement is therefore also counted without it."], "members": [{"member": "(001)-2×4 with mixed dimers, at the two atoms of one dimer (bare In and bare P)", "r²SCAN+rVV10": -0.72, "HSE06-D3(BJ)": -0.86, "rev-vdW-DF2": -0.57, "RPBE": -0.26, "ωB97M-V": -0.76}, {"member": "(111)A-2×2, at two bonded surface atoms (bare In and bare P)", "note": "Its reaction energy is for the product in which SiH₃ goes to the In atom and H to the P atom, and its other values are for a path on which SiH₃ goes to the P atom and H to the In atom.", "r²SCAN+rVV10": -0.43, "HSE06-D3(BJ)": -0.57, "rev-vdW-DF2": -0.29, "RPBE": -0.08, "ωB97M-V": -0.44}], "agreement": {"margin": 0.03, "all methods but RPBE": {"on_each_member's_sign": {"agree": 2, "disagree": 0}, "on_each_pair's_order": {"agree": 1, "disagree": 0}}, "all methods": {"on_each_member's_sign": {"agree": 2, "disagree": 0}, "on_each_pair's_order": {"agree": 1, "disagree": 0}}, "HSE06-D3(BJ) against r²SCAN+rVV10": {"on_each_member's_sign": {"agree": 2, "disagree": 0}, "on_each_pair's_order": {"agree": 1, "disagree": 0}, "mean_difference": -0.14, "mean_absolute_difference_as_percent_of_the_mean_size": 24.3, "mean_absolute_difference_in_changes_between_members_as_percent_of_their_mean_size": 0.0}, "rev-vdW-DF2 against r²SCAN+rVV10": {"on_each_member's_sign": {"agree": 2, "disagree": 0}, "on_each_pair's_order": {"agree": 1, "disagree": 0}, "mean_difference": 0.145, "mean_absolute_difference_as_percent_of_the_mean_size": 25.2, "mean_absolute_difference_in_changes_between_members_as_percent_of_their_mean_size": 3.4}, "ωB97M-V against r²SCAN+rVV10": {"on_each_member's_sign": {"agree": 2, "disagree": 0}, "on_each_pair's_order": {"agree": 1, "disagree": 0}, "mean_difference": -0.025, "mean_absolute_difference_as_percent_of_the_mean_size": 4.3, "mean_absolute_difference_in_changes_between_members_as_percent_of_their_mean_size": 10.3}, "RPBE against r²SCAN+rVV10": {"on_each_member's_sign": {"agree": 2, "disagree": 0}, "on_each_pair's_order": {"agree": 1, "disagree": 0}, "mean_difference": 0.405, "mean_absolute_difference_as_percent_of_the_mean_size": 70.4, "mean_absolute_difference_in_changes_between_members_as_percent_of_their_mean_size": 37.9}}}]}